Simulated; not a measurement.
{"step": "SiCl2I* → SiClI* + Cl*", "face": "Mo₃Si(110)", "about": "Part of a network of reactions for the thermal atomic layer deposition of Mo3Si on itself. The slab was cut from the crystal at rev-vdW-DF2's lattice (a = 4.891 Å), and is 6.7 Å thick, with its lowest 44% of atoms held and Si outermost. In rev-vdW-DF2 it had the lowest surface energy of 15 endings of 5 low-index faces that aren't polar, each in its smallest cell, at chemical potentials midway between those of the film's equilibria with its two neighbouring solids. In rev-vdW-DF2's tests of this slab with Cl, CO and an adatom, a finer k-mesh than the energies' moved an energy of adsorption by up to 0.008 eV (0.5%), a wider cell (where the site was the same) by 0.005 eV (0.3%), and more held layers by 0.05 eV (3.1%), where the percentages are of those energies' mean size.", "method": "Plane-wave PAW DFT in our DFT code. rev-vdW-DF2 made the structures and vibrations, from starts that learned potentials proposed, and r²SCAN+rVV10, optB88-vdW and RPBE are single points on those structures. optB88-vdW is close kin to rev-vdW-DF2, so their agreement shows little, and RPBE has no dispersion, so it binds large fragments too weakly. A star marks what is adsorbed. Each fragment is alone in its cell on a clean face, where a film that grows is crowded and rough. Energies are electronic, with no zero-point energy unless they say so. The slab is Mo48Si24, with its lowest 32 atoms held, in a cell of 1.35 nm² by 22.5 Å, with a dipole correction. Its k-mesh is 2×2 shifted for structures and 3×3 shifted for energies, which are extrapolated from a Gaussian smearing of 0.2 eV. Each energy had a search for lower electronic states. rev-vdW-DF2's also tested for a magnet, and the other methods have spin only where it found one. Wavenumbers are with the slab held still, so by the reduced mass the stretch of a bond to one of its atoms is too low, by up to about half where that atom is much the lighter. Reactants and products are each at their lowest found, and apart, from runs that aren't among those timed here. Atoms count as bonded within 1.22 times the sum of their covalent radii plus 0.1 Å, and hollows of different stacking aren't told apart.", "search": "The learned potential PET-MAD began 18 scans and 40 guesses with the bonds half made, and refined the lowest, which it also tried at 24 other places. Another learned potential climbed from 32 copies of the lowest tops. DFT tried 4 of the lowest paths, and a lower one may exist. Moves between sites and conformers are taken to be faster than the step. One calculator jumped between all these structures, which is the likely cause of any warning on its trajectory's energy.", "known_errors": ["Against 15 barriers of small molecules on Ru, Rh, Ir and NiAl, derived from measurements (three are those of functionals that match molecular beams, one of them RPBE), the mean absolute error was 0.41 eV (46% of the mean size) in rev-vdW-DF2, 0.50 (55%) in r²SCAN+rVV10, 0.35 (39%) in optB88-vdW and 0.16 (18%) in RPBE. On average rev-vdW-DF2 put the 7 from the gas 0.56 eV (77%) too low, the 5 splittings on the surface 0.29 eV (31%) too low and the 3 recombinations 0.28 eV (22%) too high. In rev-vdW-DF2, 29 differences between them of over 0.2 eV (0.87 on average) were 58% off, and 86% had the right sign. So rev-vdW-DF2 missed our pass mark (0.2 eV and 25%, with differences under 50% off and 85% right in sign). RPBE met it. Trends between faces are barely tested. No measured case had a halogen, a precursor or a large ligand, or was on Mo or a silicide.", "A random 162 steps were searched again on PET-MAD alone, about three times as hard and from another seed. In rev-vdW-DF2 its top was over 0.1 eV lower (about 14% of a typical barrier) in 24, and that much higher in 11. Only 10 of the lower ones were converged saddles that lead to the products, and those were at most 0.5 eV lower.", "As a test of the program alone, VASP made r²SCAN+rVV10 single points on the same structures for 1099 steps of smaller fragments without spin. Its barriers differed from our DFT code's by a mean 0.004 eV (0.6% of their mean size), and by at most 0.03."], "outcome": "The top is a saddle that was converged on DFT's forces, with a negative curvature along its mode. DFT relaxations from its two sides gave the structures before and after it. Those could stop at 0.05 eV/Å, so either may be a shelf and no true minimum.", "top_above_the_reactants_eV": {"rev-vdW-DF2": 0.35, "r²SCAN+rVV10": 0.42, "optB88-vdW": 0.34, "RPBE": 0.37, "range": "0.08 eV, 22% of their mean size (0.08 eV without RPBE)"}, "reaction_energy_eV": {"rev-vdW-DF2": 0.13, "r²SCAN+rVV10": 0.12, "optB88-vdW": 0.16, "RPBE": 0.1, "range": "0.06 eV, 47% of their mean size (0.04 eV without RPBE)", "signs": "agree"}, "rates": {"about": "By transition-state theory, at kT/h over the highest in free energy of the top and the two sides, with no tunnelling, diffusion or count of equivalent paths. Where two fragments meet, a constant is per site, and is to be multiplied by both coverages. The adsorbate's atoms vibrate harmonically on a rigid slab, with imaginary modes and those under 50 cm⁻¹ raised to that, which understates the entropy of what is loosely bound.", "°C": [200, 300, 400], "forward": {"rev-vdW-DF2_zero_point_change_to_the_top_eV": -0.02, "rev-vdW-DF2_prefactor_over_the_top_at_300_°C_per_s": "6.9e+12", "log10_rate_constant_per_s": {"rev-vdW-DF2": [9.2, 9.9, 10.3], "r²SCAN+rVV10": [8.5, 9.3, 9.8], "optB88-vdW": [9.3, 10.0, 10.4], "RPBE": [9.0, 9.7, 10.2], "range": [0.8, 0.7, 0.6], "range_without_RPBE": [0.8, 0.7, 0.6]}}, "backward": {"rev-vdW-DF2_zero_point_change_to_the_top_eV": -0.01, "rev-vdW-DF2_prefactor_over_the_top_at_300_°C_per_s": "4.4e+12", "log10_rate_constant_per_s": {"rev-vdW-DF2": [10.4, 10.8, 11.1], "r²SCAN+rVV10": [9.5, 10.1, 10.5], "optB88-vdW": [10.8, 11.1, 11.4], "RPBE": [9.9, 10.4, 10.7], "range": [1.3, 1.0, 0.9], "range_without_RPBE": [1.3, 1.0, 0.9]}}}, "in_rev-vdW-DF2": {"apart": {"SiCl2I*": "Cl to 1 Mo; Si to 1 Mo and 1 Si; I to 1 Mo", "Cl*": "Cl to 1 Mo and 1 Si", "SiClI*": "Si to 1 Mo and 1 Si; I to 1 Mo"}, "along_the_path": {"before": {"eV_against_the_top_on_the_structures_mesh": -0.36, "parting_Cl1–Si2_Å": 2.23, "bonded": "Cl to 1 Mo; Si to 1 Mo and 1 Si; I to 1 Mo"}, "top": {"eV_against_the_top_on_the_structures_mesh": 0.0, "parting_Cl1–Si2_Å": 3.16, "bonded": "Cl to 1 Mo; Si to 1 Mo and 1 Si; I to 1 Mo"}, "after": {"eV_against_the_top_on_the_structures_mesh": -0.1, "parting_Cl1–Si2_Å": 4.03, "bonded": "Cl to 1 Mo; Si to 1 Mo and 1 Si; I to 1 Mo"}}, "at_the_top": {"bonds_to_the_slab_Å": {"Cl1–Mo(s)": [2.48], "Si2–Mo(s)": [2.39], "Si2–Si(s)": [2.9], "I4–Mo(s)": [3.0]}, "own_bonds_Å": {"Si2–Cl3": 2.07, "Si2–I4": 2.58}, "bader_charge_e": -0.59, "bader_charges_e": {"Cl1": -0.59, "Si2": 1.07, "Cl3": -0.71, "I4": -0.35}, "work_function_eV": {"clean": 4.7, "with_it": 4.94}, "d_band_centre_of_the_bonded_atoms_when_clean_eV": -0.28, "largest_move_of_a_slab_atom_Å": 0.19, "wavenumbers_cm-1": "83i 40 44 50 74 88 102 120 169 235 315 531", "structure_Å": "Cl1 0.00 0.00 2.03; Si2 -3.15 0.06 1.82; Cl3 -3.47 -0.98 3.59; I4 -3.54 2.53 2.49; Mo(s) 0.15 -0.21 -0.43; Mo(s) -3.00 -0.47 -0.51; Si(s) -5.40 0.38 0.02; Mo(s) -3.85 2.58 -0.49"}}, "run_times": ["a search for a fragment's poses with the learned potential PET-MAD (76 atoms): 607 s on 16 vCPUs (AMD EPYC).", "a search for a step's saddles with the learned potential PET-MAD (76 atoms): 1,008 s on 16 vCPUs (AMD EPYC).", "rev-vdW-DF2 search for a saddle and its ends in our DFT code, with the learned potential PET-MAD choosing the steps, 2 runs (76 atoms): 457 to 925 s each on 16 vCPUs (AMD EPYC).", "rev-vdW-DF2 relaxation of a slab in our DFT code (72 atoms): 31 s on 16 vCPUs (AMD EPYC).", "rev-vdW-DF2 single point on a slab in our DFT code, with a search for lower electronic states, 3 runs (72 to 76 atoms): 19 to 346 s each on 16 vCPUs (AMD EPYC).", "r²SCAN+rVV10 single point on a slab in our DFT code, with a search for lower electronic states, 2 runs (72 to 76 atoms): 95 to 339 s each on 16 vCPUs (AMD EPYC, Intel Xeon).", "optB88-vdW single point on a slab in our DFT code, with a search for lower electronic states, 2 runs (72 to 76 atoms): 30 to 65 s each on 16 vCPUs (AMD EPYC).", "RPBE single point on a slab in our DFT code, with a search for lower electronic states, 2 runs (72 to 76 atoms): 39 to 51 s each on 16 vCPUs (AMD EPYC).", "searches for saddles and their ends with a learned potential, and not DFT (76 atoms): 24 s on one shared H100.", "rev-vdW-DF2 force constants of an adsorbate by finite differences in our DFT code (76 atoms): 444 s on 16 vCPUs (AMD EPYC)."]}